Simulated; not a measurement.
{"material": "amorphous SiO₂/largely crystalline HfO₂ with an oxide layer of 75% U and 25% B", "family": "dipole layers between amorphous silica and largely crystalline hafnia", "design": {"dopant": "U", "codopant": "B", "share": 25}, "added_cations_1e14_per_cm2": {"B": 1.81, "U": 5.44}, "method": "Learned potentials made this structure. NEP89 quenched the two films, and PET-MAD relaxed them, and then, with every mass set to 25 u, melted the middle of the stack at 5000 K, held it at 3200 K for 4.5 ps, cooled it to 1400 K in 9 ps and then to 100 K, and relaxed it. r²SCAN at 500 eV (PAW, Γ point, dipole correction) then relaxed it for up to 12 steps, towards 0.12 eV/Å. Atoms tagged 0 stayed where the potentials put them, and those tagged 2 moved as one body. The undoped stacks' and crystalline oxides' values were calculated beforehand in the DFT code, with the same PAW files. A threshold shift is the vacuum step of a blank, which is the same stack with a layer of HfO₂, less this stack's.", "check_against_measurements": "This method missed its check: for six elements, differences between mean shifts were 0.32 V off, where 0.25 was allowed and predicting no change gives 0.44. That supports a large change's direction, and not its size. The other quantities are unchecked. No measured shift was compared for B. No measured shift was compared for U.", "limits": "There is no silicon channel, gate metal or fixed charge, and the layer was put at the interface by hand. The potentials have no explicit long-range electrostatics. PET-MAD's energies favour large dipoles more than r²SCAN's do, so it probably exaggerates differences between layers. The slab's free faces can set its gap. The melt's height is fixed by an assumed volume for each oxide, which the added thickness mostly repeats.", "note": "This is one small glass. Its step scatters from glass to glass by 0.6 to 1.2 V, depending on the layer, so only the mean of many is a prediction. A state's shares are as the DFT code divides it among the atoms, and another division would give other shares.", "zero_of_the_shifts": "The blank only adds HfO₂ to HfO₂, which should shift nothing, yet its vacuum step lies 0.26 ± 0.05 V from that of the stack with no layer, for an unknown cause. So the zero of these shifts is unsure by about that much, and those from the blank were mostly more negative than the measured ones.", "threshold_shift_of_all_cells_V": {"mean": -0.336, "standard_error": 0.064, "cells": 117, "mean_from_the_stack_with_no_layer": -0.076}, "r2SCAN": {"vacuum_step_hafnia_less_silica_eV": -1.0, "slab_gap_eV": 1.692, "highest_filled_state_shares": {"Si": 0.0, "O": 0.95, "Hf": 0.04, "U": 0.0, "B": 0.0}, "lowest_empty_state_shares": {"Si": 0.0, "O": 0.09, "Hf": 0.0, "U": 0.91, "B": 0.0}, "threshold_shift_V": -0.795, "largest_force_left_eV_per_angstrom": 0.099, "dopants": {"B": {"effective_coordination_number": 2.99, "oxygen_bond_angstrom": 1.373, "share_of_its_oxygens_on_Si": 0.0, "share_of_its_oxygens_on_Hf": 0.5}, "U": {"effective_coordination_number": 3.63, "oxygen_bond_angstrom": 1.951, "share_of_its_oxygens_on_Si": 0.18, "share_of_its_oxygens_on_Hf": 0.23}}, "Si_O_Si_bridges": 46, "oxygens_on_one_Si": 4, "O_O_bonds": 0}, "structure_from_the_learned_potentials": {"cell_angstrom": [10.5, 10.5, 30.0], "elements": "Si O O Si O O Si O O O O O O O O O O O Si Si O Si O O O O Si Si O O Si O O Si Si O Si O Si Si O O O O Si Si O O O O O O O Si Si O O O Si Si Si O O Si O O O Si O O O Si O O O O Hf O O O O Hf O O O O Hf O O O O O O Hf O Hf O O Hf O O O O Hf Hf Hf Hf Hf O Hf Hf Hf Hf O Hf Hf Hf O Hf O O O O Hf O Hf O O O O O O O O O O Hf O O Hf O Hf O O O U O O U O O O B O U O O O U O O O O B O U O O O O U O O", "tags": "00100110100011011001000010011011101100100111100001101101110010010111010111121121111211222212122221221222112121112122112211122111221212221122211211111111111111111111111111111", "positions_angstrom": [[9.808, 4.388, 6.004], [6.827, 3.411, 7.798], [9.365, 6.915, 12.109], [0.954, 9.727, 6.452], [6.502, 7.398, 5.456], [4.886, 6.74, 9.888], [2.944, 4.471, 9.162], [2.878, 5.903, 8.36], [8.657, 7.595, 9.766], [0.759, 0.532, 5.466], [5.803, 4.938, 6.008], [9.678, 7.114, 7.46], [8.196, 8.103, 18.837], [1.32, 2.729, 18.716], [9.866, 4.404, 7.619], [2.99, 8.304, 9.218], [7.733, 1.404, 11.486], [4.779, 7.23, 7.293], [6.358, 0.833, 6.44], [6.132, 1.651, 11.256], [8.28, 4.0, 5.61], [10.03, 7.358, 5.896], [0.396, 3.266, 5.512], [7.738, 0.859, 7.339], [6.36, 4.489, 10.132], [0.888, 8.255, 5.771], [6.811, 3.658, 6.202], [9.922, 6.979, 10.595], [2.614, 9.732, 11.292], [4.859, 0.7, 7.156], [10.384, 4.137, 9.138], [3.056, 7.17, 11.706], [8.215, 3.124, 15.417], [3.263, 0.778, 7.59], [5.828, 3.422, 9.039], [3.285, 4.792, 10.733], [3.914, 7.117, 8.636], [10.159, 9.804, 7.474], [3.367, 0.604, 10.853], [6.037, 6.415, 6.651], [4.265, 3.652, 8.617], [9.277, 0.273, 15.673], [5.98, 1.957, 9.673], [1.49, 3.755, 9.077], [4.174, 6.082, 11.202], [0.844, 1.93, 6.317], [7.196, 6.24, 7.81], [6.655, 10.052, 5.459], [10.175, 5.834, 5.33], [10.362, 1.363, 11.786], [10.281, 5.523, 9.994], [2.39, 1.992, 6.88], [0.743, 7.92, 10.604], [1.19, 1.879, 12.581], [7.415, 8.677, 5.853], [2.448, 8.135, 17.435], [9.484, 3.047, 9.965], [3.263, 0.842, 9.233], [9.21, 0.554, 7.986], [8.287, 7.394, 8.228], [9.175, 1.62, 10.73], [6.299, 2.237, 5.595], [8.869, 8.301, 5.209], [2.318, 8.274, 10.713], [10.222, 1.77, 7.516], [0.784, 3.343, 15.714], [1.396, 10.373, 16.601], [6.376, 4.446, 11.763], [7.6, 8.695, 7.495], [9.151, 0.474, 9.58], [2.43, 9.941, 7.12], [8.713, 5.822, 13.102], [1.274, 1.226, 14.042], [4.474, 3.017, 18.963], [9.599, 8.095, 21.059], [6.191, 9.033, 24.78], [6.152, 4.234, 19.448], [3.09, 4.753, 17.245], [2.692, 9.036, 24.782], [4.365, 0.158, 19.154], [6.222, 5.491, 21.146], [7.994, 6.87, 20.771], [2.658, 5.471, 21.086], [4.437, 6.63, 22.778], [9.608, 5.557, 21.11], [4.747, 8.791, 15.92], [4.436, 2.632, 24.354], [9.689, 6.594, 24.739], [0.939, 9.355, 22.969], [2.689, 3.781, 24.791], [10.0, 5.311, 13.989], [6.187, 1.34, 24.725], [0.933, 0.104, 19.215], [2.69, 10.47, 23.248], [0.931, 1.384, 22.769], [6.191, 10.471, 23.252], [4.435, 1.38, 22.768], [9.34, 4.877, 17.165], [9.69, 10.474, 23.255], [9.691, 9.038, 24.786], [0.782, 8.14, 19.231], [4.44, 9.353, 22.963], [7.94, 1.384, 22.772], [4.441, 7.886, 24.358], [1.066, 1.573, 20.602], [6.102, 9.557, 19.317], [0.937, 2.632, 24.359], [9.957, 3.681, 18.714], [6.184, 3.781, 24.781], [2.73, 4.24, 19.339], [7.99, 1.7, 20.616], [2.629, 9.315, 19.372], [7.942, 7.887, 24.359], [6.192, 0.249, 21.047], [6.187, 5.221, 23.258], [2.688, 5.222, 23.264], [0.85, 6.677, 20.642], [0.893, 5.229, 19.185], [0.94, 7.888, 24.364], [9.687, 1.342, 24.729], [3.251, 2.03, 16.391], [2.703, 0.179, 21.086], [6.262, 8.059, 20.736], [9.689, 5.224, 23.265], [7.942, 6.632, 22.777], [9.742, 9.443, 19.597], [7.682, 6.236, 14.252], [6.415, 10.437, 15.18], [7.94, 4.106, 22.972], [7.943, 9.355, 22.966], [2.731, 7.969, 20.814], [2.69, 6.593, 24.735], [6.165, 2.728, 20.868], [2.685, 1.339, 24.72], [0.938, 4.108, 22.977], [6.192, 6.591, 24.729], [4.493, 6.914, 20.66], [9.689, 0.261, 21.146], [4.435, 4.104, 22.966], [7.937, 2.635, 24.359], [9.687, 3.783, 24.791], [4.443, 1.598, 20.602], [8.006, 0.236, 19.147], [0.935, 6.635, 22.781], [2.09, 6.483, 15.107], [7.759, 4.918, 15.951], [5.318, 5.61, 12.24], [7.554, 6.873, 16.825], [7.811, 1.02, 16.479], [9.876, 2.695, 20.576], [4.514, 8.166, 18.905], [4.914, 0.575, 11.445], [7.779, 6.969, 18.136], [7.905, 4.703, 12.226], [4.52, 3.462, 16.313], [2.511, 1.728, 11.637], [6.318, 1.868, 17.117], [4.443, 5.564, 19.22], [3.753, 7.077, 16.728], [9.629, 2.028, 17.481], [2.734, 2.761, 20.841], [4.956, 6.086, 15.835], [1.051, 3.513, 12.775], [5.849, 9.577, 16.077], [7.944, 3.246, 19.198], [1.533, 4.907, 14.166], [7.541, 5.916, 19.006], [5.824, 2.974, 12.162], [3.232, 4.114, 14.408], [6.182, 4.422, 17.373], [0.973, 1.546, 16.195], [5.831, 3.786, 14.994], [6.51, 9.608, 17.308]]}, "structure_after_r2SCAN": {"cell_angstrom": [10.5, 10.5, 30.0], "elements": "Si O O Si O O Si O O O O O O O O O O O Si Si O Si O O O O Si Si O O Si O O Si Si O Si O Si Si O O O O Si Si O O O O O O O Si Si O O O Si Si Si O O Si O O O Si O O O Si O O O O Hf O O O O Hf O O O O Hf O O O O O O Hf O Hf O O Hf O O O O Hf Hf Hf Hf Hf O Hf Hf Hf Hf O Hf Hf Hf O Hf O O O O Hf O Hf O O O O O O O O O O Hf O O Hf O Hf O O O U O O U O O O B O U O O O U O O O O B O U O O O O U O O", "tags": "00100110100011011001000010011011101100100111100001101101110010010111010111121121111211222212122221221222112121112122112211122111221212221122211211111111111111111111111111111", "positions_angstrom": [[9.808, 4.388, 6.004], [6.827, 3.411, 7.798], [9.456, 6.883, 12.102], [0.954, 9.727, 6.452], [6.502, 7.398, 5.456], [4.874, 6.739, 9.892], [2.94, 4.469, 9.156], [2.878, 5.903, 8.36], [8.653, 7.576, 9.771], [0.759, 0.532, 5.466], [5.803, 4.938, 6.008], [9.678, 7.114, 7.46], [8.12, 8.42, 18.694], [1.183, 3.08, 18.664], [9.866, 4.404, 7.619], [3.007, 8.323, 9.204], [7.707, 1.419, 11.481], [4.779, 7.23, 7.293], [6.358, 0.833, 6.44], [6.104, 1.664, 11.263], [8.28, 4.0, 5.61], [10.03, 7.358, 5.896], [0.396, 3.266, 5.512], [7.738, 0.859, 7.339], [6.343, 4.496, 10.131], [0.888, 8.255, 5.771], [6.811, 3.658, 6.202], [9.945, 6.977, 10.566], [2.568, 9.774, 11.271], [4.859, 0.7, 7.156], [10.389, 4.134, 9.131], [3.033, 7.205, 11.686], [8.065, 3.409, 15.425], [3.263, 0.778, 7.59], [5.826, 3.425, 9.038], [3.264, 4.807, 10.725], [3.914, 7.117, 8.636], [10.159, 9.804, 7.474], [3.32, 0.654, 10.859], [6.037, 6.415, 6.651], [4.265, 3.652, 8.617], [9.138, 0.568, 15.683], [5.969, 1.965, 9.678], [1.492, 3.743, 9.064], [4.14, 6.099, 11.202], [0.844, 1.93, 6.317], [7.196, 6.24, 7.81], [6.655, 10.052, 5.459], [10.175, 5.834, 5.33], [10.329, 1.424, 11.799], [10.31, 5.525, 9.975], [2.39, 1.992, 6.88], [0.742, 7.943, 10.55], [1.139, 2.006, 12.572], [7.415, 8.677, 5.853], [2.339, 8.295, 17.367], [9.466, 3.058, 9.949], [3.241, 0.874, 9.234], [9.21, 0.554, 7.986], [8.287, 7.394, 8.228], [9.149, 1.64, 10.727], [6.299, 2.237, 5.595], [8.869, 8.301, 5.209], [2.31, 8.311, 10.685], [10.222, 1.77, 7.516], [0.695, 3.578, 15.7], [1.272, 10.568, 16.555], [6.336, 4.468, 11.76], [7.6, 8.695, 7.495], [9.148, 0.485, 9.583], [2.43, 9.941, 7.12], [8.639, 5.895, 13.077], [1.201, 1.43, 14.067], [4.336, 3.355, 18.891], [9.469, 8.426, 20.944], [6.052, 9.362, 24.671], [6.018, 4.565, 19.362], [3.008, 5.01, 17.136], [2.554, 9.365, 24.673], [4.226, 0.506, 19.055], [6.08, 5.827, 21.03], [7.876, 7.201, 20.664], [2.528, 5.812, 20.978], [4.299, 6.96, 22.669], [9.464, 5.868, 20.962], [4.615, 9.076, 15.856], [4.297, 2.962, 24.245], [9.551, 6.924, 24.63], [0.801, 9.684, 22.86], [2.551, 4.11, 24.682], [9.79, 5.348, 14.111], [6.048, 1.669, 24.616], [0.798, 0.458, 19.092], [2.551, 10.799, 23.14], [0.793, 1.714, 22.66], [6.053, 10.8, 23.143], [4.297, 1.709, 22.659], [9.146, 5.161, 17.097], [9.552, 10.804, 23.146], [9.552, 9.367, 24.678], [0.659, 8.493, 19.137], [4.302, 9.682, 22.854], [7.801, 1.713, 22.664], [4.303, 8.216, 24.25], [0.933, 1.904, 20.512], [5.948, 9.896, 19.222], [0.798, 2.962, 24.25], [9.833, 4.038, 18.686], [6.046, 4.111, 24.673], [2.598, 4.57, 19.27], [7.844, 2.031, 20.52], [2.495, 9.643, 19.269], [7.804, 8.216, 24.25], [6.073, 0.592, 20.931], [6.049, 5.55, 23.149], [2.55, 5.551, 23.155], [0.72, 7.026, 20.536], [0.77, 5.583, 19.075], [0.802, 8.218, 24.255], [9.549, 1.671, 24.62], [3.112, 2.24, 16.423], [2.558, 0.505, 20.97], [6.152, 8.398, 20.623], [9.551, 5.554, 23.156], [7.804, 6.962, 22.668], [9.611, 9.783, 19.482], [7.544, 6.45, 14.108], [6.243, 10.801, 15.138], [7.802, 4.436, 22.863], [7.805, 9.685, 22.857], [2.602, 8.304, 20.706], [2.551, 6.923, 24.626], [6.025, 3.072, 20.783], [2.547, 1.669, 24.611], [0.8, 4.437, 22.868], [6.054, 6.92, 24.62], [4.372, 7.252, 20.555], [9.538, 0.589, 21.026], [4.296, 4.433, 22.858], [7.799, 2.964, 24.25], [9.548, 4.113, 24.682], [4.305, 1.937, 20.513], [7.87, 0.586, 18.999], [0.797, 6.965, 22.672], [1.953, 6.618, 15.04], [7.588, 5.23, 15.882], [5.276, 5.622, 12.24], [7.443, 7.203, 16.686], [7.668, 1.342, 16.471], [9.736, 3.024, 20.497], [4.386, 8.525, 18.819], [4.863, 0.616, 11.452], [7.66, 7.304, 18.011], [7.86, 4.747, 12.224], [4.383, 3.672, 16.253], [2.464, 1.787, 11.643], [6.146, 2.157, 17.119], [4.297, 5.925, 19.089], [3.682, 7.324, 16.645], [9.538, 2.336, 17.445], [2.6, 3.1, 20.768], [4.852, 6.409, 15.642], [0.976, 3.656, 12.704], [5.698, 9.895, 16.004], [7.801, 3.582, 19.105], [1.38, 5.043, 14.142], [7.364, 6.266, 18.875], [5.802, 2.991, 12.163], [3.1, 4.273, 14.35], [5.986, 4.761, 17.262], [0.837, 1.756, 16.209], [5.692, 4.018, 14.932], [6.384, 9.903, 17.217]]}, "run_times": ["melt and quench of 2 cells with the learned potential PET-MAD, 64 runs (173 atoms): 2,401 to 6,276 s each on 4 vCPUs (AMD EPYC, Intel Xeon).", "r²SCAN relaxation, 126 runs (173 atoms): 574 to 7,458 s each on 16 vCPUs (AMD EPYC, Intel Xeon).", "HSE06 single point, 4 runs (173 atoms): 693 to 2,666 s each on 16 vCPUs (AMD EPYC, Intel Xeon)."]}